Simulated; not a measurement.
{"formula": "InSe2", "space_group": "C2/m", "property": "Seebeck coefficient against doping and temperature", "of": {"carriers": "holes"}, "method": {"name": "Boltzmann equation at a constant relaxation time, on r²SCAN's bands with spin–orbit coupling and without rVV10", "program": "The DFT code and BoltzTraP2 26.3.1", "known_error": "In our tests on 18 doped crystals with gaps under 1 eV in r²SCAN, it missed 76 measured coefficients by 24 μV/K in the median, and nine in ten by under 100. Our checks add no k-points between the lines that a note describes, so a value can occasionally be off by several times what they show, above all where many bands cross near an edge, as in a supercell."}, "notes": ["The undoped values hang on the gap, and the coefficient above all on the assumption that electrons and holes have the same relaxation time. At 300 K they hold only for a perfect crystal, since a real one's defects can outnumber so few carriers.", "Each mass is that of one parabolic band with as many holes and the same conductivity or Seebeck coefficient. Those are of the holes alone, and count the undoped crystal's own among them.", "While one sign of carrier conducts, the coefficient depends on how the relaxation time changes with energy, and not on its length. The second set of values has scattering in proportion to the density of states, which in doped crystals missed measurements by more, nearly always falling short, and sometimes had the wrong sign.", "The highest power factor is sought among the dopings of 10¹⁷ to 10²¹ per cm³ that give the coefficient the carriers' own sign, and leave the Fermi level within 0.5 eV of the gap.", "Doping only moves the Fermi level in the static crystal's bands, which is crude at 10²¹ per cm³. Phonon drag and polarons are left out, and whether the crystal can be so doped or so heated isn't calculated."], "caution": "Some of these results are doubtful; see the notes after them.", "values": {"net_doping_per_cm3": [1e+18, 1e+19, 1e+20, 1e+21], "seebeck_coefficient_microvolt_per_K": {"300 K": [532, 335, 151, 33], "600 K": [485, 420, 229, 76], "900 K": [-36, 343, 280, 117]}, "seebeck_coefficient_with_scattering_by_density_of_states_microvolt_per_K": {"300 K": [490, 294, 112, 17], "600 K": [-160, 352, 181, 29], "900 K": [-291, -113, 209, 51]}, "seebeck_coefficient_by_axis_microvolt_per_K": {"best conducting": {"300 K": [535, 338, 155, 33], "600 K": [551, 424, 232, 65], "900 K": [146, 399, 274, 93]}, "second": {"300 K": [513, 315, 126, 43], "600 K": [273, 383, 194, 175], "900 K": [-321, 170, 309, 240]}, "third": {"300 K": [567, 370, 181, 37], "600 K": [45, 458, 279, 120], "900 K": [-253, 37, 328, 162]}}, "conductivity_over_relaxation_time_1e18_per_ohm_m_s": {"300 K": [0.051, 0.51, 4.9, 36], "600 K": [0.053, 0.46, 4.4, 34], "900 K": [0.32, 0.49, 3.9, 31]}, "conductivity_over_relaxation_time_by_axis_1e18_per_ohm_m_s": {"best conducting": {"300 K": [0.12, 1.2, 12, 100], "600 K": [0.13, 1.2, 11, 90], "900 K": [0.58, 1.2, 9.9, 77]}, "second": {"300 K": [0.025, 0.25, 2.2, 5.4], "600 K": [0.024, 0.18, 1.6, 8.7], "900 K": [0.28, 0.22, 1.4, 13]}, "third": {"300 K": [0.0028, 0.028, 0.32, 3.7], "600 K": [0.0073, 0.036, 0.37, 4.4], "900 K": [0.12, 0.088, 0.42, 4.5]}}, "undoped_seebeck_coefficient_microvolt_per_K": {"300 K": -390, "600 K": -182, "900 K": -106}, "undoped_seebeck_coefficient_with_scattering_by_density_of_states_microvolt_per_K": {"300 K": -862, "600 K": -437, "900 K": -290}, "undoped_seebeck_coefficient_by_axis_microvolt_per_K": {"best conducting": {"300 K": -86, "600 K": 29, "900 K": 72}, "second": {"300 K": -763, "600 K": -446, "900 K": -347}, "third": {"300 K": -654, "600 K": -381, "900 K": -292}}, "undoped_conductivity_over_relaxation_time_1e18_per_ohm_m_s": {"300 K": 8.7e-05, "600 K": 0.035, "900 K": 0.34}, "undoped_conductivity_over_relaxation_time_by_axis_1e18_per_ohm_m_s": {"best conducting": {"300 K": 0.00014, "600 K": 0.057, "900 K": 0.57}, "second": {"300 K": 9.3e-05, "600 K": 0.037, "900 K": 0.32}, "third": {"300 K": 3e-05, "600 K": 0.012, "900 K": 0.13}}, "undoped_carriers_of_each_sign_per_cm3": {"300 K": 450000000000000.0, "600 K": 2.2e+17, "900 K": 2.8e+18}, "fermi_level_below_the_valence_band_top_eV": {"300 K": [-0.1, -0.04, 0.04, 0.23], "600 K": [-0.25, -0.13, 0.0, 0.22], "900 K": [-0.33, -0.24, -0.06, 0.19]}, "conductivity_mass_in_electron_masses": {"300 K": [0.55, 0.55, 0.57, 0.77], "600 K": [0.61, 0.62, 0.63, 0.82], "900 K": [0.7, 0.7, 0.72, 0.9]}, "seebeck_mass_in_electron_masses": {"300 K": [1.3, 1.3, 1.3, 1.1], "600 K": [1.3, 1.3, 1.3, 1.3], "900 K": [1.4, 1.4, 1.4, 1.4]}, "highest_power_factor_over_relaxation_time_1e10_W_per_m_K2_s": {"300 K": 11, "600 K": 27, "900 K": 44}, "doping_at_that_power_factor_per_cm3": {"300 K": 1e+20, "600 K": 3e+20, "900 K": 6e+20}, "seebeck_coefficient_at_that_power_factor_microvolt_per_K": {"300 K": 143, "600 K": 153, "900 K": 151}, "gap_of_these_bands_eV": 0.52}, "structure": {"cell": {"a": 7.285, "b": 3.909, "c": 11.072, "beta": 96.51}, "sites": [["In", "4i", 0.0213, 0, 0.2512], ["Se", "4i", 0.3174, 0, 0.866], ["Se", "4i", 0.4055, 0, 0.4062]], "relaxed_in": "r²SCAN+rVV10", "starting_structure": "a calculated one from the Alexandria database"}, "ground_state": {"method": "r²SCAN+rVV10", "program": "dft", "energy_above_hull_meV_per_atom": 49, "magnetic_order": "none"}, "notes_on_the_results": {"notes": ["The undoped crystal's own electrons and holes change the coefficient by 10 μV/K or more up to 10¹⁸ per cm³ at 600 K and up to 10¹⁹ at 900 K, and the second set's often at heavier doping and lower temperature too. Those values, of which some even have their sign reversed, hang on the gap, and on giving electrons and holes the same relaxation time. r²SCAN usually makes a gap too narrow. HSE06 gives these bands a gap of 0.87 eV.", "The bands have a gap of 0.52 eV, against a gap of 0.51 eV without spin–orbit coupling.", "Within 0.3 eV of their top, the valence bands have maxima at the zone-boundary point k = (1, 0, 0) (one valley) and at a point near k = (0, 0.37, 0.5) (2 valleys, 0.28 eV lower). Here k is in the reciprocal axes of the conventional cell. Valleys with a barrier of under 15 meV between them count as one. Where two bands cross, the interpolation can make the crossing look like a valley.", "The sums count the calculated bands' states within 1.2 eV of the band edges, with BoltzTraP2's limit on the Fermi function's argument (fd._FD_XMAX) set to 60. For the second set, our script finds the mean squared velocity at each energy in bins of 0.005 meV, on up to eight randomly shifted k-meshes.", "BoltzTraP2 interpolated the bands from 1,610 k-points that symmetry leaves distinct, and misses further points near the edges by about 1 meV. The crystal's lattice planes lie up to 11.0 Å apart, so each k-point near a band edge was put on a line of 12 across the zone, at right angles to those planes. As a check, the sums were repeated with lines of half as many, and with a Fourier series that is smoother from one line to the next, each time with other random shifts. That changes the given tables of Seebeck coefficients and conductivities by 2% or less, with a coefficient's size taken as at least 86 μV/K and at most 500.", "The values without an axis are for grains of all orientations side by side. In so low a symmetry the axes are the conductivity's principal ones, which are found anew at each doping and temperature. It can conduct under 5% as well along the third as it does at best, so the coefficient there is of little use, and a few carriers of the other sign can set it.", "The remaining notes are on the crystal's structure and ground state.", "In r²SCAN+rVV10, a gap as narrow as this crystal's is often half the real one, or less."]}, "run_times": {"this_property": ["r²SCAN single point, 2 runs (6 atoms): 4 s (60 k-points) and 12 s (288 k-points) on 4 vCPUs (AMD EPYC).", "r²SCAN single point with band energies (6 atoms, 192 k-points, bands at 234 k-points): 9 s on 16 vCPUs (AMD EPYC).", "r²SCAN single point with band energies, 2 runs (6 atoms, 192 k-points): 9 s (bands at 33 k-points) and 12 s (bands at 22 k-points) on 4 vCPUs (AMD EPYC).", "r²SCAN+SOC single point with band energies, 3 runs (6 atoms, 120 k-points): from 17 s (bands at 82 k-points) to 39 s (bands at 277 k-points) on 16 vCPUs (AMD EPYC), summing to 83 s.", "r²SCAN+SOC single point with band energies, 5 runs (6 atoms, 120 k-points): from 2.0 min (bands at 216 k-points) to 5.0 min (bands at 217 k-points) on 4 vCPUs (Intel Xeon), summing to 17 min.", "BoltzTraP2, band interpolation and Boltzmann transport, 3 runs (6 atoms, 6 bands): from 19 s (1,082 irreducible k-points) to 25 s (1,610 irreducible k-points) on 4 vCPUs (AMD EPYC), summing to 63 s.", "BoltzTraP2, band interpolation and search for valleys (6 atoms, 6 bands, 535 irreducible k-points): 5 s on 4 vCPUs (AMD EPYC).", "Together these used 98 vCPU-minutes."]}}